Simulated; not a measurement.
{"formula": "AlPO4", "space_group": "P3_121", "property": "lattice thermal conductivity", "of": {"temperature_K": 300}, "method": {"name": "the phonons' Boltzmann equation with three-phonon, four-phonon and isotope scattering, and wave-like tunnelling between branches, on forces from r²SCAN", "program": "The DFT code, and phono3py 4.13, with our own scripts for the force constants, the four-phonon rates and the isotopes' scattering", "known_error": "In our test of r²SCAN near 300 K on 44 crystals that are bonded in three dimensions, it lay typically 13% above single crystals' measured values and 50% above polycrystals', and one in ten was off by a factor of 2. Our first tests had four-phonon rates from the quartic constants alone. With this record's method, on r²SCAN's or r²SCAN+rVV10's forces from the DFT code, 68 crystals' conductivities near 300 K lay a median of 12% above their measured values, and missed them by a factor of 1.3 on average. Most of those have no molecular ion."}, "notes": ["The conductivity is a mean over directions, for the perfect lattice as it is at 0 K, whether or not that survives to this temperature.", "The force constants were fitted to the forces in 78 randomly displaced supercells, with Born charges found by perturbation theory with r²SCAN.", "The strongest bonds set the cubic forces' share, which says little of a loosely held atom.", "The carriers' medians are weighted by the heat that each mode carries, and that of the free path needn't be the product of the other two. These medians follow whichever modes still carry the heat, so more scattering can raise them.", "The carriers' speed along a direction is only its part that way, and the figures that name no direction are of the mean.", "Branches are counted from the lowest at each wavevector.", "The phonons' mesh has 405 wavevectors, and a listed mode's share of the heat is that of all its equivalent wavevectors together. The modes nearest Γ also stand for the longer waves that the mesh misses, so their shares, and those of the lowest frequencies, depend on the mesh.", "Tunnelling between branches is in the conductivity, and is left out of the shares of the heat and of the medians.", "The grains' walls are taken to scatter every phonon. The values by axis within one grain have the bulk crystal's tunnelling.", "An element's sites are numbered in the order in which the structure lists them.", "Wavevectors q are in the reciprocal axes of the conventional cell.", "The remaining notes are on the crystal's structure and ground state.", "The gap in r²SCAN is typically 20 to 30% too narrow, by our tests."], "values": {"conductivity_W_per_m_K": 5.3, "conductivity_by_axis_W_per_m_K": {"a": 3.9, "b": 3.9, "c": 8.1}, "isotopically_pure_conductivity_W_per_m_K": 5.3, "conductivity_in_100_nm_grains_W_per_m_K": 4.0, "conductivity_by_axis_within_one_100_nm_grain_W_per_m_K": {"a": 3.0, "b": 3.0, "c": 6.1}, "frequency_below_which_heat_is_carried_in_100_nm_grains_cm-1": {"50%": 86, "90%": 328}, "percent_of_heat_by_the_lowest_three_branches_in_100_nm_grains": 46, "lattice_thermal_diffusivity_mm2_per_s": 2.7, "isochoric_heat_capacity_MJ_per_m3_K": 1.93, "heat_carriers": {"median_free_path_nm": null, "median_speed_km_per_s": 2.9, "median_lifetime_ps": null, "percent_of_heat_capacity_that_carries_half_the_heat": null}, "heat_carriers_along_the_best_direction": {"median_speed_km_per_s": 2.6, "median_lifetime_ps": null, "percent_of_heat_capacity_that_carries_half_the_heat": null}, "heat_carriers_along_the_worst_direction": {"median_speed_km_per_s": 2.1, "median_lifetime_ps": null, "percent_of_heat_capacity_that_carries_half_the_heat": null}, "frequency_below_which_heat_is_carried_cm-1": {"50%": 70, "90%": 270}, "percent_of_heat_by_frequency_cm-1": {"0 to 50": 31, "50 to 100": 38, "100 to 150": 10, "150 to 200": 5, "200 to 250": 4, "250 to 300": 2, "300 to 350": 3, "350 to 400": 2, "over 400": 4}, "percent_of_heat_by_branch": {"1": 14, "2": 25, "3": 18, "4": 9, "5": 6, "6": 3, "7 to 54": 26}, "modes_that_carry_the_most_heat": [{"branch": 2, "at": "q = (1/9, 0, 0)", "equivalent_wavevectors": 6, "frequency_cm-1": 34, "speed_km_per_s": 4.9, "lifetime_ps": null, "percent_of_heat": null}, {"branch": 3, "at": "q = (1/9, 0, 0)", "equivalent_wavevectors": 6, "frequency_cm-1": 44, "speed_km_per_s": 5.3, "lifetime_ps": null, "percent_of_heat": null}, {"branch": 2, "at": "q = (1/9, 0, 1/5)", "equivalent_wavevectors": 6, "frequency_cm-1": 38, "speed_km_per_s": 4.1, "lifetime_ps": null, "percent_of_heat": null}, {"branch": 3, "at": "q = (0, 0, 1/5)", "equivalent_wavevectors": 2, "frequency_cm-1": 34, "speed_km_per_s": 5.5, "lifetime_ps": null, "percent_of_heat": null}, {"branch": 2, "at": "q = (0, 1/9, 1/5)", "equivalent_wavevectors": 6, "frequency_cm-1": 42, "speed_km_per_s": 3.9, "lifetime_ps": null, "percent_of_heat": null}, {"branch": 2, "at": "q = (0, 0, 1/5)", "equivalent_wavevectors": 2, "frequency_cm-1": 27, "speed_km_per_s": 4.7, "lifetime_ps": null, "percent_of_heat": null}, {"branch": 1, "at": "q = (1/9, 0, 0)", "equivalent_wavevectors": 6, "frequency_cm-1": 28, "speed_km_per_s": 2.9, "lifetime_ps": null, "percent_of_heat": null}, {"branch": 3, "at": "q = (0, 1/9, 1/5)", "equivalent_wavevectors": 6, "frequency_cm-1": 55, "speed_km_per_s": 5.2, "lifetime_ps": null, "percent_of_heat": null}], "heat_capacity_weighted_anharmonic_linewidth_percent_of_frequency": 1.6, "cubic_forces_at_classical_thermal_displacements_percent_of_harmonic": 13, "four_phonon_percent_of_heat_carrying_phonons_scattering": 5, "tunnelling_percent_of_conductivity": 8}, "structure": {"cell": {"a": 4.952, "c": 10.972}, "sites": [["Al", "3a", 0.4658, 0, "1/3"], ["P", "3b", 0.4659, 0, "5/6"], ["O", "6c", 0.1229, 0.7069, 0.2694], ["O", "6c", 0.1557, 0.7413, 0.7833]], "relaxed_in": "r²SCAN", "starting_structure": "a measured one from the Crystallography Open Database"}, "ground_state": {"method": "r²SCAN", "program": "dft", "energy_above_hull_meV_per_atom": 0, "magnetic_order": "none"}, "notes_on_the_results": {"notes": ["The isotopes' scattering is by Tamura's formula, with each atom's density of modes from our own sum over 18,518 wavevectors, in place of phono3py's widths.", "The four-phonon rates are our own sum of the golden rule. Beside the quartic constants, their amplitude has the cubic ones in second order, which cancel much of the quartic term where stiff bonds swing.", "Resonances, which the three-phonon rates already count, are subtracted from the four-phonon ones, and a rate that then falls below zero is set to zero.", "In a piezoelectric crystal single modes' lifetimes are sensitive to the dynamical quadrupoles, which are left out. So the listed modes have no lifetimes or shares of the heat, and only the speed is given for the carriers.", "The conductivity would be 5% higher without four-phonon scattering, and 1% lower in the relaxation-time approximation.", "Our own correction for the longest sound waves, which phono3py's mesh samples poorly, gives 12% of the conductivity.", "Tunnelling isn't calculated again for the mean values without four-phonon scattering, with one isotope of each element and in grains, but is held at 0.45 W/(m K).", "By the fitted force constants, the lowest optical mode at Γ is 49 cm⁻¹, moving the atoms mostly perpendicular to c, with 67% of its kinetic energy on O (35% on O2 and 32% on O1), 18% on P and 15% on Al; and the lowest mode of the waves that double the cell, at A, is 42 cm⁻¹, moving the atoms mostly perpendicular to c, with 59% of its kinetic energy on O (30% on O2 and 29% on O1), 22% on P and 19% on Al.", "A separate calculation of its harmonic spectrum, by frozen waves, found no imaginary mode at its own wavevectors."]}, "run_times": {"this_property": ["Drawing of randomly displaced supercells: 1 s on 4 vCPUs (AMD EPYC).", "r²SCAN single point, 42 runs: from 11 s (54 atoms, 4 k-points) to 23 s (90 atoms, 2 k-points) on 4 vCPUs (AMD EPYC), summing to 11 min.", "r²SCAN single point, 40 runs: from 7 s (54 atoms, 2×2×2 k-mesh) to 18 s (90 atoms, 6 k-points) on 16 vCPUs (AMD EPYC), summing to 6.8 min.", "r²SCAN DFPT permittivity and Born charges with their ground state (18 atoms, 75 k-points, further k-points of its own for the field's response): 10 s on 16 vCPUs (AMD EPYC).", "phono3py and our own script, phonon Boltzmann transport with three-phonon scattering and randomly sampled four-phonon processes, after a fit of force constants to given forces (18 atoms, 405 three-phonon q-points): 20 min on 16 vCPUs (AMD EPYC).", "Together these used 7.8 vCPU-hours."]}}